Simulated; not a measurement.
{"formula": "C8H4KNO2", "space_group": "P2_1/c", "property": "orbital make-up of the electronic states", "method": {"name": "r²SCAN+rVV10, with Löwdin's projections of the states", "program": "our DFT code", "known_error": "In our tests on 61 crystals, our DFT code and VASP agreed within 0.05 eV on a centre and 1 point on a share nine times in ten, but another choice of orbitals often changes a share by 10 to 60% of itself, and typically moves a centre by 0.1 eV, or by 0.3 for an early metal's d and 0.7 for a metal's p."}, "notes": ["Our DFT code projects the states on free atoms' orbitals, made orthogonal by Löwdin's method, and our own script averages over energy, so counts and shares are approximate.", "A shell's centre is the mean energy of the middle 80% of its filled states, over all its element's atoms, and its marks are the means around their 10% and 90% points. Its count includes its share of the bonds, so a formally empty shell has one too.", "What a shell has below the lowest energy that is counted, as in the 2s bands of N, O and F, is left out, so its count can be short.", "Energies are from the valence-band top, and states are counted down to −12 eV, or −17 for K 3p. A shell may have gaps between its marks, so its centre is a mean and needn't be a level. Weight in a distant band can pull a mark far out, and the centre too.", "The shares of the highest filled and the lowest empty state are means over any states that are degenerate with them. Those within 0.3 eV can differ, since a flatter band nearby can outweigh that state.", "The rest of the states lies in shells that aren't named, such as most elements' outer s, or in no orbital, as between the atoms. Most metals' empty p shells aren't projected on, so their neighbours' counts and shares take in part of that weight.", "The remaining notes are on the crystal's structure and ground state.", "The gap in r²SCAN+rVV10 is typically 20 to 30% too narrow, by our tests."], "structure": {"cell": {"a": 3.732, "b": 26.897, "c": 7.407, "beta": 106.25}, "sites": [["K", "4e", 0.2475, 0.03, 0.2421], ["C", "4e", 0.0819, 0.0723, 0.6488], ["C", "4e", 0.1265, 0.1555, 0.4707], ["C", "4e", 0.2139, 0.1235, 0.6224], ["C", "4e", 0.2923, 0.2026, 0.4987], ["C", "4e", 0.3759, 0.6831, 0.6771], ["C", "4e", 0.4582, 0.1368, 0.7942], ["C", "4e", 0.4786, 0.0927, 0.9203], ["C", "4e", 0.465, 0.7162, 0.8287], ["O", "4e", 0.1516, 0.5487, 0.9725], ["O", "4e", 0.3297, 0.5906, 0.4141], ["N", "4e", 0.2514, 0.0555, 0.8266], ["H", "4e", 0.0635, 0.6447, 0.1632], ["H", "4e", 0.2334, 0.2293, 0.3846], ["H", "4e", 0.1826, 0.6932, 0.5432], ["H", "4e", 0.3429, 0.753, 0.8127]], "relaxed_in": "r²SCAN+rVV10", "starting_structure": "a measured one from the Crystallography Open Database"}, "values": {"filled_shells": {"K 3p": {"electrons_per_atom": 6.0, "centre_eV": -11.27, "lower_mark_eV": -11.4, "upper_mark_eV": -11.0}, "C 2p": {"electrons_per_atom": 2.6, "centre_eV": -4.63, "lower_mark_eV": -9.4, "upper_mark_eV": -0.7}, "O 2p": {"electrons_per_atom": 4.7, "centre_eV": -2.87, "lower_mark_eV": -6.4, "upper_mark_eV": -0.2}, "N 2p": {"electrons_per_atom": 3.9, "centre_eV": -2.74, "lower_mark_eV": -9.1, "upper_mark_eV": -0.2}, "H 1s": {"electrons_per_atom": 0.7, "centre_eV": -5.53, "lower_mark_eV": -9.6, "upper_mark_eV": -3.0}}, "shares_within_0.3_eV_of_the_valence_band_top_percent": {"O 2p": 49, "C 2p": 27, "N 2p": 21, "the rest": 3}, "shares_within_0.3_eV_of_the_conduction_band_bottom_percent": {"C 2p": 73, "O 2p": 24, "the rest": 3}, "shares_of_the_highest_filled_state_percent": {"C 2p": 57, "N 2p": 26, "O 2p": 16, "the rest": 1}, "shares_of_the_lowest_empty_state_percent": {"C 2p": 73, "O 2p": 24, "the rest": 3}}, "ground_state": {"method": "r²SCAN+rVV10", "program": "our DFT code", "energy_above_hull_meV_per_atom": 187, "magnetic_order": "none"}, "notes_on_the_results": {"notes": ["The highest energy at which K 3p holds most of the states is −11.07 eV, and the next band begins 0.35 eV above that.", "The remaining notes are on the crystal's structure and ground state.", "Its volume ends 5% smaller than in the measured structure from which it began. The calculation leaves out thermal and zero-point expansion."]}, "run_times": {"this_property": ["Our DFT code, r²SCAN+rVV10 single point with density of states (64 atoms, 84 k-points, 360-point k-mesh for the density of states): 3.0 min on 16 vCPUs (AMD EPYC)."]}}